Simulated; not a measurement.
{"formula": "SrCaMg6", "space_group": "Amm2", "property": "electric field gradients and quadrupole couplings", "method": {"name": "r²SCAN", "program": "dft", "known_error": "In our tests on 74 crystals, 83 quadrupole couplings of various elements lay typically 10% from the measured ones, and within 25% four times in five, though small ones can be far off."}, "notes": ["The gradients are for atoms at rest. Vzz is the tensor's principal value of largest size. A coupling is the size of eQVzz/h, for the isotope's tabulated quadrupole moment Q (Stone, IAEA, INDC(NDS)-0833, 2021). A site's number counts its element's sites in the structure's order."], "caution": "Some of these results are doubtful; see the notes after them.", "structure": {"cell": {"a": 5.291, "b": 7.324, "c": 11.763}, "sites": [["Sr", "2a", 0, 0, 0], ["Ca", "2b", 0.5, 0, 0.2972], ["Mg", "2a", 0, 0, 0.4842], ["Mg", "2b", 0.5, 0, 0.8071], ["Mg", "4d", 0, 0.2145, 0.7337], ["Mg", "4e", 0.5, 0.2123, 0.563]], "relaxed_in": "r²SCAN", "starting_structure": "a calculated one from the Materials Project"}, "values": {"sites": {"Sr": {"Vzz_1e21_V_per_m2": 1.32, "asymmetry": 0.84, "isotope": "87Sr", "quadrupole_coupling_size_MHz": 9.77, "highest_NQR_line_MHz": 1.53}, "Ca": {"Vzz_1e21_V_per_m2": -0.88, "asymmetry": 0.51, "isotope": "43Ca", "quadrupole_coupling_size_MHz": 0.873, "highest_NQR_line_MHz": 0.182}, "Mg1": {"Vzz_1e21_V_per_m2": 0.61, "asymmetry": 0.27, "Vzz_axis": "along c", "isotope": "25Mg", "quadrupole_coupling_size_MHz": 2.96, "highest_NQR_line_MHz": 0.875}, "Mg2": {"Vzz_1e21_V_per_m2": 0.53, "asymmetry": 0.75, "Vzz_axis": "along c", "isotope": "25Mg", "quadrupole_coupling_size_MHz": 2.56, "highest_NQR_line_MHz": 0.706}, "Mg3": {"Vzz_1e21_V_per_m2": 0.54, "asymmetry": 0.23, "Vzz_axis": "at 43° to its shortest bond (to Mg)", "isotope": "25Mg", "quadrupole_coupling_size_MHz": 2.58, "highest_NQR_line_MHz": 0.766}, "Mg4": {"Vzz_1e21_V_per_m2": 0.66, "asymmetry": 0.55, "Vzz_axis": "at 36° to its shortest bond (to Mg)", "isotope": "25Mg", "quadrupole_coupling_size_MHz": 3.17, "highest_NQR_line_MHz": 0.903}}}, "ground_state": {"method": "r²SCAN", "program": "dft", "energy_above_hull_meV_per_atom": 84, "magnetic_order": "none"}, "notes_on_the_results": {"notes": ["At Sr and Ca, a coarser mesh of k-points may change the gradient by up to a quarter, or by 0.04 × 10²¹ V/m² where it is small.", "Where the asymmetry is near 1, Vzz's sign and axis say little.", "The remaining notes are on the crystal's structure and ground state.", "Learned potentials relaxed some other structures of this formula and put them higher, and DFT didn't calculate them, so one may still be lower."]}, "run_times": {"this_property": ["r²SCAN single point with electric field gradients, 2 runs (8 atoms): 12 s (864 k-points) and 18 s (1,872 k-points) on 16 vCPUs (AMD EPYC)."]}}